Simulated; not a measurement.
{"formula": "Cs2YbBr4", "space_group": "I4/mmm", "property": "effective masses", "method": {"name": "r²SCAN+rVV10 without spin–orbit coupling or phonons, as the bare bands' conductivity masses, averaged over each edge's carriers at 300 K", "program": "The DFT code and BoltzTraP2 26.3.1"}, "notes": ["A carrier's mass is the harmonic mean over directions.", "The distance to the next band is the least at one k-point, among the states within 0.1 eV of the edge.", "A density-of-states mass gives the effective density of states at 300 K, and can lie under the conductivity mass where a band isn't parabolic.", "Spin–orbit coupling on its heavy atoms can change the masses markedly.", "Values are capped at 50 mₑ. A heavier mass is only rough, and the interpolation's noise can make it far too light.", "The remaining notes are on the crystal's structure and ground state.", "r²SCAN binds trivalent Yb too weakly, by about 0.6 eV for each Yb atom beyond its usual error, and divalent YbCl₂ by 0.4, in our tests against measurement.", "r²SCAN puts ytterbium's filled 4f states too high, so the real gap may be much wider than r²SCAN's.", "The ground state's two gaps alone don't show whether spin–orbit coupling has inverted the bands.", "With spin–orbit coupling a gap in r²SCAN+rVV10 is usually too narrow, unless the bands are inverted, so it needn't be nearer the real one than the gap without."], "caution": "Some of these results are doubtful; see the notes after them.", "values": {"electron_mass_mₑ": 0.37, "electron_masses_by_direction_mₑ": {"in the ab plane": 0.36, "along c": 0.39}, "electron_density_of_states_mass_mₑ": 0.36, "effective_density_of_conduction_states_at_300_K_per_cm3": 5.5e+18, "conduction_bottom_at": "Γ", "distance_to_the_next_conduction_band_eV": 0.32, "hole_mass_mₑ": "over 50", "hole_masses_by_direction_mₑ": {"in the ab plane": 45, "along c": "over 50"}, "hole_density_of_states_mass_mₑ": 36, "effective_density_of_valence_states_at_300_K_per_cm3": 5.4e+21, "valence_top_at": "Γ", "distance_to_the_next_valence_band_eV": 0.0}, "structure": {"cell": {"a": 5.609, "c": 17.882}, "sites": [["Cs", "4e", 0, 0, 0.3588], ["Yb", "2a", 0, 0, 0], ["Br", "4c", 0, 0.5, 0], ["Br", "4e", 0, 0, 0.1605]], "relaxed_in": "r²SCAN+rVV10", "starting_structure": "a calculated one from the Open Quantum Materials Database"}, "ground_state": {"method": "r²SCAN+rVV10", "program": "dft", "energy_above_hull_meV_per_atom": 8, "magnetic_order": "none"}, "notes_on_the_results": {"notes": ["Holes, whose edge lies at Γ: 45.0 mₑ in the ab plane and 1800 along c, with a harmonic mean of 67. Their density-of-states mass, with all bands and valleys, is 35.8 mₑ. At the edge's own wavevector, the next band lies 0.02 eV lower. Among the states within 0.1 eV of the edge, that vertical distance falls to zero.", "The gap of these bands, 0.71 eV, is well under HSE06's, 2.86, so their edges may be other states than the real ones, or have other shapes.", "r²SCAN+rVV10 puts ytterbium's filled 4f states too high, so the holes here may be theirs where a real crystal's aren't."], "on_the_method": {"known_error": "We have no test on bands as narrow as its holes', whose masses depend strongly on the functional, and whose real carriers often hop as small polarons."}}, "run_times": {"this_property": ["r²SCAN+rVV10 single point with band energies, 4 runs (7 atoms, 100 k-points): from 19 s (bands at 19 k-points) to 26 s (bands at 49 k-points) on 4 vCPUs (Intel Xeon), summing to 92 s.", "r²SCAN+rVV10 single point with band energies, 2 runs (7 atoms, 100 k-points, bands at 320 k-points): 13 to 19 s each on 16 vCPUs (Intel Xeon).", "BoltzTraP2, band interpolation and Boltzmann transport (7 atoms, 9 bands, 121 irreducible k-points): 9 s on 4 vCPUs (AMD EPYC).", "Together these used 15 vCPU-minutes."]}}